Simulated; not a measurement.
{"formula": "LaCeNi2Ge4", "space_group": "Amm2", "property": "Bader charges", "method": {"name": "r²SCAN, with Bader's analysis of the density", "program": "our DFT code", "known_error": "In our tests on over 100 crystals, our DFT code's and VASP's mean charges of an element differed by 0.01 e in the median, and by about 0.3 e at most, in perchlorates, where our DFT code's match a calculation with all the electrons."}, "notes": ["Sites are numbered by element in the order of the structure's list, and are given only where an element's atoms differ by 0.05 e or more.", "A Bader charge is not an oxidation state: in a salt it's usually smaller, and in an alloy it also counts how the atoms share the space.", "Our own script averages the atoms' charges, and gives any maximum of the density on a bond between two like atoms of a non-metal or metalloid to those atoms.", "Electrons between the atoms, as in an electride, count as an atom's unless the density has a maximum there.", "The remaining notes are on the crystal's structure and ground state.", "r²SCAN leaves the 4f electron of trivalent Ce at the Fermi level, which can make an insulator a metal. A partly filled 4f shell has several states in r²SCAN, and a calculation can end in one that is up to 0.1 eV per atom above the lowest.", "r²SCAN can give a metal moments that are too large, or that the real one lacks, and can choose the wrong order."], "structure": {"cell": {"a": 4.224, "b": 4.292, "c": 16.758}, "sites": [["La", "2a", 0, 0, 0], ["Ce", "2b", 0.5, 0, 0.2187], ["Ni", "2a", 0, 0, 0.7907], ["Ni", "2b", 0.5, 0, 0.4254], ["Ge", "2a", 0, 0, 0.3576], ["Ge", "2a", 0, 0, 0.6525], ["Ge", "2b", 0.5, 0, 0.5666], ["Ge", "2b", 0.5, 0, 0.8576]], "relaxed_in": "r²SCAN", "starting_structure": "a calculated one from the Open Quantum Materials Database"}, "values": {"mean_charges_e": {"La": 1.51, "Ce": 1.5, "Ni": -0.47, "Ge": -0.52}, "charges_of_unlike_sites_e": {"Ge1": -0.28, "Ge2": -0.74, "Ge3": -0.77, "Ge4": -0.28}, "mean_basin_volumes_Å3": {"La": 21.4, "Ce": 20.9, "Ni": 14.3, "Ge": 20.2}}, "ground_state": {"method": "r²SCAN", "program": "our DFT code", "energy_above_hull_meV_per_atom": 1, "magnetic_order": "antiferromagnetic"}, "notes_on_the_results": {"notes": ["The remaining notes are on the crystal's structure and ground state.", "The crystal's relaxation began in space group Pm with 8 atoms in the primitive cell, and ended within 0.03 Å of the higher symmetry of space group Amm2."]}, "run_times": {"this_property": ["Our DFT code, r²SCAN single point with Bader charges (16 atoms, 288 k-points, spin-polarised): 2.7 min on 16 vCPUs (Intel Xeon)."]}}